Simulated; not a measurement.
{"series": "AlBrCl* → AlCl* + Br*, on the clean faces of conductors", "what_changes": "the face", "about": "These values are gathered from the members' own records, and the series may have further members that aren't given here. A pair of members is compared in the methods that have both. The methods disagree on it if two put it in opposite orders, each by more than any stated margin, and it's otherwise too close to tell if one is within that margin. Signs are counted likewise. A percentage is null where the mean size is within the margin. Agreement between methods doesn't show that they're right.", "quantities": [{"quantity": "the reaction's energy, in eV", "methods_and_checks": ["Plane-wave PAW DFT. rev-vdW-DF2 made the structures and vibrations, from starts that learned potentials proposed, and r²SCAN+rVV10, optB88-vdW and RPBE are single points on those structures. optB88-vdW is close kin to rev-vdW-DF2, so their agreement shows little, and RPBE has no dispersion, so it binds large fragments too weakly. A star marks what is adsorbed. Each fragment is alone in its cell on a clean face, where a film that grows is crowded and rough. Energies are electronic, with no zero-point energy unless they say so. Against 9 binding energies of H, O and small molecules on Ru, Rh and Ir, derived from measurements, the mean absolute error was 0.33 eV (29% of the mean size) in rev-vdW-DF2, 0.49 (43%) in r²SCAN+rVV10, 0.33 (29%) in optB88-vdW and 0.29 (25%) in RPBE. In rev-vdW-DF2, all of them were too strong. RPBE's error is mostly that of NH₃ and two alkanes, which it binds too weakly or not at all. In rev-vdW-DF2, 7 differences between them of over 0.2 eV (0.61 on average) were 25% off, and 100% had the right sign. So rev-vdW-DF2 missed our pass mark (0.2 eV and 25%, with differences under 50% off and 85% right in sign). Trends between faces are barely tested. No measured case had a halogen, a precursor or a large ligand, or was on Mo or a compound. In all 26 whole reactions that were checked against tabulated enthalpies (of metal halides, carbonyls and RuO₄), all four methods put the way from the gaseous precursor to the film too far uphill, by a mean 1.6 to 1.9 eV a molecule (47% to 57% of the mean size). Their spread doesn't show this error, and how it's shared among the steps is unknown."], "members": [{"member": "Al₃Sc(111)", "rev-vdW-DF2": -0.15, "r²SCAN+rVV10": -0.22, "optB88-vdW": -0.12, "RPBE": -0.17}, {"member": "Al₃Ta(110)", "rev-vdW-DF2": 0.47, "r²SCAN+rVV10": 0.57, "optB88-vdW": 0.44, "RPBE": 0.4}, {"member": "Al₃Ti(110)", "rev-vdW-DF2": 0.31, "r²SCAN+rVV10": 0.31, "optB88-vdW": 0.3, "RPBE": 0.21}, {"member": "D0₂₃-ZrAl₃(110)", "rev-vdW-DF2": 0.07, "r²SCAN+rVV10": -0.01, "optB88-vdW": 0.08, "RPBE": -0.02}, {"member": "γ-TiAl(110)", "rev-vdW-DF2": 0.21, "r²SCAN+rVV10": 0.23, "optB88-vdW": 0.2, "RPBE": 0.17}], "agreement": {"margin": 0.05, "all methods but RPBE": {"on_each_member's_sign": {"agree": 4, "disagree": 0, "too_close_to_tell": 1}, "on_each_pair's_order": {"agree": 10, "disagree": 0}}, "all methods": {"on_each_member's_sign": {"agree": 4, "disagree": 0, "too_close_to_tell": 1}, "on_each_pair's_order": {"agree": 9, "disagree": 0, "too_close_to_tell": 1}}, "r²SCAN+rVV10 against rev-vdW-DF2": {"on_each_member's_sign": {"agree": 4, "disagree": 0, "too_close_to_tell": 1}, "on_each_pair's_order": {"agree": 10, "disagree": 0}, "mean_difference": -0.006, "mean_absolute_difference_as_percent_of_the_mean_size": 22.3, "mean_absolute_difference_in_changes_between_members_as_percent_of_their_mean_size": 30.4}, "optB88-vdW against rev-vdW-DF2": {"on_each_member's_sign": {"agree": 5, "disagree": 0}, "on_each_pair's_order": {"agree": 10, "disagree": 0}, "mean_difference": -0.002, "mean_absolute_difference_as_percent_of_the_mean_size": 7.4, "mean_absolute_difference_in_changes_between_members_as_percent_of_their_mean_size": 9.5}, "RPBE against rev-vdW-DF2": {"on_each_member's_sign": {"agree": 4, "disagree": 0, "too_close_to_tell": 1}, "on_each_pair's_order": {"agree": 9, "disagree": 0, "too_close_to_tell": 1}, "mean_difference": -0.064, "mean_absolute_difference_as_percent_of_the_mean_size": 26.4, "mean_absolute_difference_in_changes_between_members_as_percent_of_their_mean_size": 14.2}}}, {"quantity": "the barrier, as the rise from the reactants to the highest of them, the top and the products, in eV", "methods_and_checks": ["Plane-wave PAW DFT. rev-vdW-DF2 made the structures and vibrations, from starts that learned potentials proposed, and r²SCAN+rVV10, optB88-vdW and RPBE are single points on those structures. optB88-vdW is close kin to rev-vdW-DF2, so their agreement shows little, and RPBE has no dispersion, so it binds large fragments too weakly. A star marks what is adsorbed. Each fragment is alone in its cell on a clean face, where a film that grows is crowded and rough. Energies are electronic, with no zero-point energy unless they say so. Against 15 barriers of small molecules on Ru, Rh, Ir and NiAl, derived from measurements (three are those of functionals that match molecular beams, one of them RPBE), the mean absolute error was 0.41 eV (46% of the mean size) in rev-vdW-DF2, 0.50 (55%) in r²SCAN+rVV10, 0.35 (39%) in optB88-vdW and 0.16 (18%) in RPBE. On average rev-vdW-DF2 put the 7 from the gas 0.56 eV (77%) too low, the 5 splittings on the surface 0.29 eV (31%) too low and the 3 recombinations 0.28 eV (22%) too high. In rev-vdW-DF2, 29 differences between them of over 0.2 eV (0.87 on average) were 58% off, and 86% had the right sign. So rev-vdW-DF2 missed our pass mark (0.2 eV and 25%, with differences under 50% off and 85% right in sign). RPBE met it. Trends between faces are barely tested. No measured case had a halogen, a precursor or a large ligand, or was on Mo or a silicide. In all 26 whole reactions that were checked against tabulated enthalpies (of metal halides, carbonyls and RuO₄), all four methods put the way from the gaseous precursor to the film too far uphill, by a mean 1.6 to 1.9 eV a molecule (47% to 57% of the mean size). Their spread doesn't show this error, and how it's shared among the steps is unknown."], "members": [{"member": "Al₃Sc(111)", "rev-vdW-DF2": 0.13, "r²SCAN+rVV10": 0.13, "optB88-vdW": 0.13, "RPBE": 0.11}, {"member": "Al₃Ta(110)", "rev-vdW-DF2": 0.6, "r²SCAN+rVV10": 0.68, "optB88-vdW": 0.57, "RPBE": 0.5}, {"member": "Al₃Ti(110)", "rev-vdW-DF2": 0.31, "r²SCAN+rVV10": 0.32, "optB88-vdW": 0.3, "RPBE": 0.26}, {"member": "D0₂₃-ZrAl₃(110)", "rev-vdW-DF2": 0.2, "r²SCAN+rVV10": 0.22, "optB88-vdW": 0.21, "RPBE": 0.18}, {"member": "γ-TiAl(110)", "rev-vdW-DF2": 0.28, "r²SCAN+rVV10": 0.31, "optB88-vdW": 0.26, "RPBE": 0.27}], "agreement": {"margin": 0.05, "all methods but RPBE": {"on_each_member's_sign": {"agree": 5, "disagree": 0}, "on_each_pair's_order": {"agree": 8, "disagree": 0, "too_close_to_tell": 2}}, "all methods": {"on_each_member's_sign": {"agree": 5, "disagree": 0}, "on_each_pair's_order": {"agree": 8, "disagree": 0, "too_close_to_tell": 2}}, "r²SCAN+rVV10 against rev-vdW-DF2": {"on_each_member's_sign": {"agree": 5, "disagree": 0}, "on_each_pair's_order": {"agree": 9, "disagree": 0, "too_close_to_tell": 1}, "mean_difference": 0.028, "mean_absolute_difference_as_percent_of_the_mean_size": 9.2, "mean_absolute_difference_in_changes_between_members_as_percent_of_their_mean_size": 17.1}, "optB88-vdW against rev-vdW-DF2": {"on_each_member's_sign": {"agree": 5, "disagree": 0}, "on_each_pair's_order": {"agree": 8, "disagree": 0, "too_close_to_tell": 2}, "mean_difference": -0.01, "mean_absolute_difference_as_percent_of_the_mean_size": 4.6, "mean_absolute_difference_in_changes_between_members_as_percent_of_their_mean_size": 9.5}, "RPBE against rev-vdW-DF2": {"on_each_member's_sign": {"agree": 5, "disagree": 0}, "on_each_pair's_order": {"agree": 9, "disagree": 0, "too_close_to_tell": 1}, "mean_difference": -0.04, "mean_absolute_difference_as_percent_of_the_mean_size": 13.2, "mean_absolute_difference_in_changes_between_members_as_percent_of_their_mean_size": 20.0}}}]}